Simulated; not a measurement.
{"formula": "CaMnOS", "space_group": "Cmc2_1", "property": "lattice thermal conductivity", "of": {"temperature_K": 600}, "method": {"name": "the phonons' Boltzmann equation with three-phonon, four-phonon and isotope scattering but none by spins, and wave-like tunnelling between branches, on forces from r²SCAN", "program": "The DFT code, phono3py 4.13 and FourPhonon 1.3, with our own scripts for the force constants", "known_error": "In our tests near 300 K, some in PBEsol, crystals that were too anharmonic for this method or had imaginary modes came out at 0.3 to 4 times the measured value."}, "notes": ["The crystal is taken as perfectly ordered, and any mixing of its elements on one kind of site, as in a solid solution, would usually lower the conductivity, and greatly if their masses differ widely.", "Wavevectors q are in the reciprocal axes of the conventional cell. After ≡ comes the shortest equivalent one.", "The remaining notes are on the crystal's structure and ground state.", "r²SCAN can choose the wrong magnetic order, or give one to a crystal that really has none."], "caution": "Some of these results are doubtful; see the notes after them.", "structure": {"cell": {"a": 3.765, "b": 13.369, "c": 5.754}, "sites": [["Ca", "4a", 0, 0.1643, 0], ["Mn", "4a", 0, 0.4408, 0.0922], ["O", "4a", 0, 0.429, 0.4382], ["S", "4a", 0, 0.1675, 0.4936]], "relaxed_in": "r²SCAN", "starting_structure": "a calculated one from the Open Quantum Materials Database"}, "values": {"conductivity_W_per_m_K": null}, "ground_state": {"method": "r²SCAN", "program": "dft", "energy_above_hull_meV_per_atom": 0, "magnetic_order": "antiferromagnetic"}, "notes_on_the_results": {"notes": ["The conductivity isn't settled, since in displacements as large as thermal motion's at 600 K the cubic forces are 31.4% of the harmonic ones, and we trust force constants of the lattice at rest only up to 30%. Its phonons' widths are on average 4.1% of their frequencies. The fitted force constants give no imaginary phonon.", "The solution itself came to 2.28 W/(m K), as a mean over directions. That and the figures below may be far off, and count as no values. In our tests, crystals that were too anharmonic mostly came out at 0.4 to 0.9 times their measured conductivities, but CuI at 4 times. The force constants were fitted to the forces in 86 randomly displaced supercells, with Born charges found by perturbation theory with PBEsol+U, on the crystal as relaxed in that, with a U of 3.9 eV on Mn.", "By direction, the solution came to 3.10 W/(m K) along a, 1.98 along b and 1.77 along c.", "The forces are those of the antiferromagnetic state that was calculated, at 0 K. Its spins then have less symmetry than the crystal, so the fit averages the force constants over their domains, and misses the harmonic forces by 0.4%. Heat that the spins carry is left out, and so is their scattering of phonons. That scattering would lower the lattice's part, above all where the spins are disordered. In our test at 300 K, MnF₂, MnO and MnTe, and NiO and Fe₂O₃ with a U, came out at 0.7 to 1.4 times their measured conductivities, but Cr₂O₃ at 3.4 times.", "The heat capacity is 2.21 MJ/(m³ K). In displacements as large as classical thermal motion's, the cubic forces are 31% of the harmonic ones. The strongest bonds set that figure, which says little of a loosely held atom. Over all the modes, most of which carry little heat, the phonons' widths are on average 4.1% of their frequencies. Four-phonon collisions make 18% of the scattering of those that carry the heat.", "Half of the heat is carried by phonons below 61 cm⁻¹, and nine tenths below 187, in a spectrum that reaches 592 and whose widest gap runs from 453 to 513. Half is carried by free paths of over 11 nm, in modes that hold 1.2% of the heat capacity. Half is carried by phonons that are faster than 2.7 km/s, and half by those that live longer than 3.6 ps. These medians follow whichever modes still carry the heat, so more scattering can raise them.", "By frequency, in steps of 50 cm⁻¹ from zero, the shares of the heat are 40, 34, 11, 7, 3 and 2%, with 4% above 300. By branch, counted from the lowest at each wavevector, the first 6 carry 30, 24, 17, 4, 4 and 4%, and the other 18 together 17%.", "These are the 8 modes with the largest shares of the heat on this mesh of 1,350 wavevectors, each with its number of equivalent wavevectors, its frequency, speed and lifetime, and their joint share: branch 2 at q = (1/15, 1/5, 0), ×4, 23 cm⁻¹, 2.9 km/s, 59 ps, 3.2%; branch 2 at q = (0, 0, 1/9), ×2, 18 cm⁻¹, 2.8 km/s, 73 ps, 2.6%; branch 1 at q = (1/15, 0, 0), ×2, 18 cm⁻¹, 3.0 km/s, 69 ps, 2.4%; branch 1 at q = (1/15, 1/5, 1/9), ×8, 29 cm⁻¹, 2.8 km/s, 25 ps, 2.4%; branch 3 at q = (0, 1/5, 0), ×2, 30 cm⁻¹, 5.9 km/s, 21 ps, 2.3%; branch 3 at q = (1/15, 1/5, 1/9), ×8, 57 cm⁻¹, 5.4 km/s, 5.2 ps, 1.8%; branch 1 at q = (1/15, 1/5, 0), ×4, 22 cm⁻¹, 2.8 km/s, 33 ps, 1.7%; branch 1 at q = (0, 1/5, 0), ×2, 14 cm⁻¹, 2.7 km/s, 72 ps, 1.7%. The modes nearest Γ also stand for the longer waves that the mesh misses, so their shares, and those of the lowest frequencies, depend on the mesh. The four-phonon rates are sampled at random, so the lifetime and share of a mode that is scattered mostly that way can be far off.", "It would be 22% higher without four-phonon scattering, the same with one isotope of each element, and 1% lower by relaxation times, which treat every collision as resisting the flow. Tunnelling between modes gives 10% of it, or 0.23 W/(m K), which is left out of the shares of the heat above. Our own correction for the longest sound waves, which phono3py's mesh samples poorly, gives 10% of the conductivity. In grains of 100 nm, whose walls scatter every phonon, it is 1.85 W/(m K), or 81% as much. That includes 0.23 W/(m K) of tunnelling, which was calculated again with the walls' scattering added to the modes' widths. Of the heat in those grains, tunnelling aside, half is carried below 75 cm⁻¹ and nine tenths below 216, and the lowest three branches carry 64%. With tunnelling, the conductivity within such a grain is 2.54 W/(m K) along a, 1.55 along b and 1.45 along c. Tunnelling isn't calculated again for the mean values without four-phonon scattering and with one isotope of each element, but is held at 0.23 W/(m K).", "By the fitted force constants, the lowest optical mode at Γ is 79 cm⁻¹, moving the atoms mostly along b, with 43% of its kinetic energy on Mn, 28% on Ca and 22% on S; and the lowest mode of the waves that double the cell, at the zone-boundary point q = (1, 0, 0) ≡ (0, 1, 0), is 60 cm⁻¹, moving the atoms mostly along c, with 38% of its kinetic energy on Mn, 31% on Ca and 24% on S. A mode can be low because its atoms are heavy, so these shares needn't show which atom is held most loosely.", "At 600 K its phonons are strongly damped. Heat then also shifts their frequencies, which is left out, and can change the value by a third or more.", "A separate calculation of its harmonic spectrum, by frozen waves, found no imaginary mode at its own wavevectors.", "The remaining notes are on the crystal's structure and ground state.", "Without a U, the gap in r²SCAN of a compound with moments on an open d shell can be several times too narrow."]}, "run_times": {"this_property": ["Drawing of randomly displaced supercells: 2 s on 4 vCPUs (Intel Xeon).", "r²SCAN single point, 90 runs (spin-polarised): from 7 s (48 atoms, 4 k-points) to 1.7 min (80 atoms, 2×2×2 k-mesh) on 16 vCPUs, summing to 51 min.", "PBEsol+U single point (16 atoms, 36 k-points, spin-polarised): 23 s on 4 vCPUs (Intel Xeon).", "PBEsol+U single point (16 atoms, 150 k-points, spin-polarised): 18 s on 16 vCPUs (Intel Xeon).", "PBEsol+U relaxation (16 atoms, 36 k-points, spin-polarised, 5 steps): 22 s on 16 vCPUs (Intel Xeon).", "PBEsol+U single point with band energies, 2 runs (16 atoms, 150 k-points, spin-polarised): 31 s (bands at 15 k-points) and 47 s (bands at 97 k-points) on 16 vCPUs (Intel Xeon).", "PBEsol+U DFPT permittivity and Born charges with their ground state (16 atoms, 54 k-points, further k-points of its own for the field's response, spin-polarised): 61 s on 16 vCPUs (Intel Xeon).", "phono3py and FourPhonon, phonon Boltzmann transport with three-phonon scattering and randomly sampled four-phonon processes, after a fit of force constants to given forces (8 atoms, 1,350 three-phonon q-points): 4.6 min on 16 vCPUs (Intel Xeon).", "Together these used 16 vCPU-hours."]}}